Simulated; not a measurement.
{"formula": "ScZrGe", "space_group": "I4/mmm", "property": "optical response and colour of a metal", "method": {"name": "r²SCAN", "program": "dft", "known_error": "In our tests on 21 metals, its reflectance near 633 nm missed the measured one by 4 percentage points in the median, but by 19 to 28 in copper, TiN and AuAl₂, and in an earlier test by 38 in VN."}, "notes": ["The spectrum is that of independent particles, without local fields or spin–orbit coupling. The free electrons' damping isn't calculated, but taken as 0.1 eV. The transitions between bands are smeared by 0.1 eV, and their lifetimes, which would smooth peaks and dips, are left out.", "A reflectance is a flat surface's at normal incidence, and the colour is that of its mirror reflection in daylight. They and ε are means over polarisations. The film is free-standing and has that mean ε, and the sunlight is AM1.5G. The sphere is far smaller than the wavelength, and a value for a range is a mean over photon energy.", "The lowest plasmon is taken as the first energy at which ε₁ rises through zero with an ε₂ under 2, or under 5 if that zero is sharp. The strongest peak of energy loss can lie far higher. Over 8 eV ε₁ often grazes zero, so the plasmon can be many eV wide, and another zero could have counted. Its energy hasn't been tested against measurement."], "structure": {"cell": {"a": 3.982, "c": 15.112}, "sites": [["Sc", "4c", 0, 0.5, 0], ["Zr", "4e", 0, 0, 0.1809], ["Ge", "4e", 0, 0, 0.3657]], "relaxed_in": "r²SCAN", "starting_structure": "a calculated one from the Alexandria database"}, "values": {"unscreened_plasma_energy_of_free_electrons_eV": 2.82, "least_unscreened_plasma_energy_over_polarisations_eV": 2.1, "polarisation_of_plasmon_and_onset": "across c", "lowest_plasmon_eV": 16.07, "interband_onset_eV": null, "reflectance_percent": {"450 nm": 48, "550 nm": 51, "633 nm": 49, "650 nm": 49}, "permittivity_at_633_nm": {"ε1": 8.1, "ε2": 20}, "interband_ε2": {"0.5 eV": 39, "0.75 eV": 27, "1 eV": 20, "1.25 eV": 21, "1.5 eV": 17, "2 eV": 21, "3 eV": 14, "5 eV": 8.6}, "colour_CIELAB": {"L*": 76, "a*": -1, "b*": 2, "C*": 2}, "sunlight_absorbed_by_an_opaque_piece_percent": 49, "daylight_through_a_10_nm_film_percent": 22, "width_of_hyperbolic_range_eV": 0.0, "absorption_of_a_small_sphere_in_water_um2_per_um3": {"400 to 700 nm": 14, "700 to 1350 nm": 5.4}, "mean_interband_ε2_from_800_to_2500_nm": 24}, "ground_state": {"method": "r²SCAN", "program": "dft", "energy_above_hull_meV_per_atom": 85, "magnetic_order": "none"}, "notes_on_the_results": {"notes": ["The free electrons' plasma energy is 2.82 eV (3.1 across c and 2.1 along c). The plasmon is given for light polarised across c, where the crystal conducts best. That polarisation's ε₁ first rises through zero at 0.75 eV, but with an ε₂ of 31 that is too damped to count as a plasmon. The lowest zero that is sharp, or has little loss, is the plasmon at 16.07 eV.", "Up to 8 eV, the mean ε₂ of the transitions between bands has local peaks of 23 at 2.1 eV and 10 at 5.7 eV. For light polarised across c, the ε₂ of the transitions between bands is already over 1 at 0.3 eV, the lowest energy that is looked at, so no onset is given. A clear window, in which it stays under 1 just above the plasmon, is looked for only where the plasmon lies under 5 eV.", "At 633 nm, depending on the polarisation, it reflects 47% across c and 54% along c, a contrast of 7 points.", "The absorption of a small sphere of it in water has no strong, clear peak between 0.5 and 5 eV, but rises to 39 μm² per μm³ by 5 eV. The sphere's plasmon needs ε₁ near −3.5 and a small ε₂.", "From 2.21 eV to 4.34 eV, ε₁ is negative for one polarisation and positive for another, and that is the widest of several such stretches. But to count as hyperbolic it has to be larger in size than ε₂ in both, and no such range is 0.05 eV wide. Within that stretch it comes nearest at 2.72 eV, where ε is 5.5 + 14i across c and −5.8 + 15i along c."]}, "run_times": {"this_property": ["r²SCAN single point with independent-particle optics (6 atoms, 512 k-points, 93 bands, k·p interpolation between the k-points): 55 s on 4 vCPUs (Intel Xeon)."]}}